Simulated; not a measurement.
{"material": "amorphous SiO₂/largely crystalline HfO₂ with an oxide layer of 50% P and 50% Y", "family": "dipole layers between amorphous silica and largely crystalline hafnia", "design": {"dopant": "P", "codopant": "Y", "share": 50}, "added_cations_1e14_per_cm2": {"P": 3.63, "Y": 3.63}, "method": "Learned potentials made this structure. NEP89 quenched the two films, and PET-MAD relaxed them, and then, with every mass set to 25 u, melted the middle of the stack at 5000 K, held it at 3200 K for 4.5 ps, cooled it to 1400 K in 9 ps and then to 100 K, and relaxed it. r²SCAN at 500 eV (PAW, Γ point, dipole correction) then relaxed it for up to 12 steps, towards 0.12 eV/Å. Atoms tagged 0 stayed where the potentials put them, and those tagged 2 moved as one body. A threshold shift is the vacuum step of a blank, which is the same stack with a layer of HfO₂, less this stack's. In trials with P alone, no chain of bonds joined the silica to the hafnia in 3 of 16 cells. The shift of such a cell is that of two separate faces with the oxide between them, and not of a bonded gate stack.", "check_against_measurements": "This method missed its check: for six elements, differences between mean shifts were 0.32 V off, where 0.25 was allowed and predicting no change gives 0.44. That supports a large change's direction, and not its size. The other quantities are unchecked. No measured shift was compared for P. Measured with Y alone, in other stacks: −0.14 V for 0.1 nm of its oxide, and −0.22 V for 0.7 nm (Zheng et al., IEEE Transactions on Electron Devices, 2022).", "limits": "There is no silicon channel, gate metal or fixed charge, and the layer was put at the interface by hand. The potentials have no explicit long-range electrostatics. PET-MAD's energies favour large dipoles more than r²SCAN's do, so it probably exaggerates differences between layers. The slab's free faces can set its gap.", "note": "This is one small glass. Its step scatters by about 0.8 V from glass to glass, so only the mean of many is a prediction. A state's shares are as the DFT code divides it among the atoms, and another division would give other shares.", "caution": "Some of these results are doubtful; see the notes after them.", "zero_of_the_shifts": "The blank only adds HfO₂ to HfO₂, which should shift nothing, yet its vacuum step lies 0.26 ± 0.05 V from that of the stack with no layer, for an unknown cause. So the zero of these shifts is unsure by about that much, and those from the blank were mostly more negative than the measured ones.", "threshold_shift_of_all_cells_V": {"mean": -0.352, "standard_error": 0.103, "cells": 126, "mean_from_the_stack_with_no_layer": -0.091}, "r2SCAN": {"vacuum_step_hafnia_less_silica_eV": -1.414, "slab_gap_eV": 4.186, "highest_filled_state_shares": {"Si": 0.0, "O": 0.95, "Hf": 0.05, "Y": 0.0, "P": 0.0}, "lowest_empty_state_shares": {"Si": 0.0, "O": 0.41, "Hf": 0.56, "Y": 0.02, "P": 0.0}, "threshold_shift_V": -0.212, "largest_force_left_eV_per_angstrom": 0.051, "dopants": {"P": {"effective_coordination_number": 3.94, "oxygen_bond_angstrom": 1.538, "share_of_its_oxygens_on_Si": 0.19, "share_of_its_oxygens_on_Hf": 0.62}, "Y": {"effective_coordination_number": 5.1, "oxygen_bond_angstrom": 2.276, "share_of_its_oxygens_on_Si": 0.5, "share_of_its_oxygens_on_Hf": 0.44}}, "Si_O_Si_bridges": 42, "oxygens_on_one_Si": 12, "O_O_bonds": 0}, "structure_from_the_learned_potentials": {"cell_angstrom": [10.5, 10.5, 30.0], "elements": "Si Si O O Si O O Si O Si Si Si O O O O Si Si O O O O Si O O O O O Si O Si O O O O O Si O Si O Si O O O O O O O O O Si O Si Si Si Si O Si O O O O O Si Si O O O O O O Si O O O O O O Hf O O O O O Hf O O Hf O Hf O O Hf O O O Hf Hf O Hf Hf O O Hf O O O O Hf Hf O Hf Hf Hf O O O O Hf O O O O O O O Hf O Hf Hf O O Hf O O O O Hf Hf Hf O Hf O O Y O O O Y O P O O O O P Y O O O O O O O Y P P O", "tags": "100111101110010111010010101001011010100111000111111010001110000100111010112212212112222221111121121222211212222121211112221111112122212121211122111111111111111111111111", "positions_angstrom": [[5.56, 5.476, 13.827], [10.06, 7.42, 6.376], [2.42, 7.739, 7.514], [3.632, 8.193, 9.856], [8.951, 2.21, 15.931], [0.623, 3.475, 9.492], [6.13, 5.718, 10.178], [6.4, 3.985, 6.922], [5.91, 10.449, 10.852], [2.554, 1.542, 12.063], [8.264, 2.433, 11.418], [7.18, 6.887, 6.07], [9.618, 8.591, 7.428], [4.21, 1.35, 12.307], [2.889, 2.609, 8.438], [0.633, 9.444, 9.792], [0.641, 3.632, 11.095], [7.408, 4.797, 9.691], [6.654, 5.325, 5.98], [0.511, 5.22, 11.405], [2.307, 5.9, 5.718], [6.117, 7.909, 5.339], [4.818, 5.302, 11.064], [0.992, 3.598, 6.912], [4.077, 4.24, 10.108], [8.722, 7.001, 5.51], [9.883, 7.657, 11.059], [6.251, 1.048, 8.486], [8.091, 9.01, 7.792], [5.152, 4.591, 12.525], [3.432, 8.661, 8.364], [2.202, 0.757, 10.683], [1.918, 1.071, 13.433], [0.709, 1.144, 8.36], [7.336, 3.559, 10.722], [4.889, 4.062, 7.492], [9.671, 6.116, 11.296], [2.571, 5.163, 8.193], [4.986, 8.916, 5.964], [10.306, 9.879, 15.313], [1.577, 0.138, 9.308], [10.185, 9.987, 12.249], [0.806, 8.001, 5.472], [0.138, 6.085, 7.137], [6.625, 2.439, 6.341], [7.596, 1.387, 15.592], [8.207, 1.2, 10.364], [8.996, 5.971, 12.806], [9.801, 2.895, 11.635], [8.756, 5.595, 10.068], [3.334, 8.022, 11.424], [2.778, 10.134, 8.357], [0.371, 8.911, 11.31], [1.266, 2.675, 8.247], [3.678, 4.028, 8.558], [6.469, 0.862, 6.861], [3.915, 6.519, 11.626], [5.105, 10.425, 12.249], [7.633, 1.985, 12.821], [7.447, 4.266, 8.121], [7.717, 10.283, 6.805], [4.834, 8.659, 7.57], [3.55, 8.438, 5.277], [7.008, 0.318, 9.746], [1.484, 5.181, 6.967], [7.299, 7.582, 7.555], [2.003, 3.073, 11.783], [7.751, 9.456, 9.288], [9.825, 2.053, 14.564], [5.354, 0.035, 5.936], [1.79, 8.229, 11.818], [2.321, 7.546, 5.899], [7.83, 9.609, 18.799], [7.432, 4.561, 20.952], [3.645, 4.301, 24.672], [6.09, 7.796, 24.719], [2.057, 6.784, 18.831], [6.41, 6.044, 22.907], [7.527, 0.796, 23.187], [3.515, 5.801, 16.622], [3.689, 6.041, 22.711], [3.02, 9.579, 18.81], [10.27, 5.258, 18.566], [8.944, 9.543, 22.71], [7.527, 4.295, 23.193], [8.898, 7.796, 24.668], [3.644, 0.797, 24.662], [2.278, 7.793, 23.189], [6.085, 0.791, 24.712], [3.835, 0.022, 17.162], [3.777, 1.742, 18.365], [5.742, 4.09, 17.517], [8.858, 9.385, 20.589], [6.117, 4.38, 14.887], [8.891, 0.798, 24.664], [4.928, 6.512, 20.108], [1.158, 8.641, 19.356], [10.192, 6.044, 24.296], [7.533, 5.745, 18.607], [2.278, 4.295, 23.193], [4.943, 9.542, 24.291], [6.409, 2.546, 22.905], [1.164, 9.544, 22.909], [3.755, 3.438, 17.214], [4.179, 9.106, 12.27], [6.089, 4.291, 24.723], [7.767, 7.643, 20.99], [8.937, 2.549, 22.711], [4.941, 6.042, 24.299], [2.275, 0.796, 23.192], [3.688, 2.552, 22.712], [8.811, 6.04, 20.194], [7.53, 7.793, 23.193], [3.288, 2.663, 20.341], [1.159, 6.043, 22.902], [0.087, 10.126, 20.044], [3.699, 4.428, 19.048], [2.532, 8.039, 20.996], [7.258, 5.158, 16.609], [8.896, 4.301, 24.669], [3.691, 9.541, 22.706], [1.158, 2.544, 22.902], [1.529, 2.609, 19.417], [2.919, 0.753, 21.038], [9.078, 3.0, 19.637], [0.41, 8.597, 17.468], [0.046, 3.233, 18.4], [7.794, 0.619, 21.136], [10.19, 9.543, 24.298], [5.804, 4.877, 19.464], [0.84, 7.792, 24.719], [0.834, 0.796, 24.72], [4.94, 2.544, 24.298], [2.413, 4.332, 21.158], [0.838, 4.292, 24.719], [5.442, 3.061, 20.321], [3.647, 7.795, 24.661], [3.902, 9.63, 20.648], [10.189, 2.544, 24.296], [3.059, 6.06, 20.388], [5.623, 10.141, 19.834], [7.458, 2.438, 20.477], [6.414, 9.542, 22.899], [8.937, 6.046, 22.71], [1.265, 6.057, 17.011], [5.88, 6.716, 16.491], [8.398, 8.297, 13.735], [5.809, 10.201, 17.368], [8.763, 0.027, 13.713], [10.089, 1.748, 17.049], [6.601, 10.49, 18.653], [3.954, 1.797, 15.859], [1.255, 7.72, 15.404], [6.062, 10.49, 13.537], [10.119, 7.595, 20.158], [4.436, 6.915, 16.027], [5.965, 2.029, 14.293], [6.953, 1.47, 18.72], [1.744, 3.72, 16.754], [3.977, 8.326, 16.277], [8.382, 6.231, 15.204], [4.428, 6.483, 14.48], [2.005, 10.121, 16.244], [6.701, 6.536, 13.353], [1.29, 1.614, 15.327], [8.169, 6.835, 13.811], [0.838, 9.038, 16.027], [8.631, 3.718, 16.481]]}, "structure_after_r2SCAN": {"cell_angstrom": [10.5, 10.5, 30.0], "elements": "Si Si O O Si O O Si O Si Si Si O O O O Si Si O O O O Si O O O O O Si O Si O O O O O Si O Si O Si O O O O O O O O O Si O Si Si Si Si O Si O O O O O Si Si O O O O O O Si O O O O O O Hf O O O O O Hf O O Hf O Hf O O Hf O O O Hf Hf O Hf Hf O O Hf O O O O Hf Hf O Hf Hf Hf O O O O Hf O O O O O O O Hf O Hf Hf O O Hf O O O O Hf Hf Hf O Hf O O Y O O O Y O P O O O O P Y O O O O O O O Y P P O", "tags": "100111101110010111010010101001011010100111000111111010001110000100111010112212212112222221111121121222211212222121211112221111112122212121211122111111111111111111111111", "positions_angstrom": [[5.531, 5.234, 13.821], [10.06, 7.42, 6.376], [2.42, 7.739, 7.514], [3.617, 8.164, 9.85], [8.888, 1.856, 15.911], [0.635, 3.445, 9.519], [6.129, 5.674, 10.178], [6.4, 3.985, 6.922], [5.765, 10.353, 10.736], [2.545, 1.455, 12.067], [8.207, 2.384, 11.481], [7.18, 6.887, 6.07], [9.618, 8.591, 7.428], [4.205, 1.254, 12.341], [2.889, 2.609, 8.438], [0.616, 9.416, 9.789], [0.618, 3.559, 11.127], [7.403, 4.742, 9.703], [6.654, 5.325, 5.98], [0.507, 5.144, 11.46], [2.307, 5.9, 5.718], [6.117, 7.909, 5.339], [4.814, 5.252, 11.054], [0.992, 3.598, 6.912], [4.062, 4.204, 10.103], [8.722, 7.001, 5.51], [9.865, 7.572, 11.07], [6.251, 1.048, 8.486], [8.091, 9.01, 7.792], [5.13, 4.469, 12.465], [3.432, 8.661, 8.364], [2.214, 0.712, 10.668], [1.917, 0.902, 13.404], [0.709, 1.144, 8.36], [7.306, 3.486, 10.708], [4.889, 4.062, 7.492], [9.665, 6.033, 11.332], [2.571, 5.163, 8.193], [4.986, 8.916, 5.964], [10.321, 9.54, 15.266], [1.56, 0.115, 9.3], [10.137, 9.886, 12.245], [0.806, 8.001, 5.472], [0.138, 6.085, 7.137], [6.625, 2.439, 6.341], [7.537, 1.035, 15.573], [8.117, 1.1, 10.49], [8.975, 5.842, 12.834], [9.76, 2.832, 11.637], [8.76, 5.509, 10.101], [3.306, 7.952, 11.41], [2.778, 10.134, 8.357], [0.345, 8.837, 11.292], [1.266, 2.675, 8.247], [3.678, 4.028, 8.558], [6.469, 0.862, 6.861], [3.905, 6.46, 11.616], [5.075, 10.32, 12.187], [7.577, 1.984, 12.892], [7.447, 4.266, 8.121], [7.717, 10.283, 6.805], [4.834, 8.659, 7.57], [3.55, 8.438, 5.277], [6.954, 0.275, 9.748], [1.484, 5.181, 6.967], [7.299, 7.582, 7.555], [1.967, 2.98, 11.833], [7.74, 9.44, 9.286], [9.776, 1.7, 14.555], [5.354, 0.035, 5.936], [1.762, 8.159, 11.794], [2.321, 7.546, 5.899], [7.794, 9.021, 18.74], [7.39, 3.992, 20.911], [3.631, 3.703, 24.63], [6.076, 7.198, 24.677], [1.99, 6.25, 18.763], [6.396, 5.446, 22.865], [7.513, 0.198, 23.145], [3.427, 5.322, 16.569], [3.675, 5.443, 22.669], [2.979, 9.075, 18.788], [10.231, 4.734, 18.588], [8.93, 8.945, 22.668], [7.513, 3.697, 23.151], [8.884, 7.198, 24.626], [3.63, 0.199, 24.62], [2.264, 7.195, 23.147], [6.071, 0.193, 24.67], [3.798, -0.458, 17.15], [3.744, 1.244, 18.34], [5.701, 3.641, 17.466], [8.818, 8.809, 20.544], [6.063, 4.096, 14.846], [8.877, 0.2, 24.622], [4.868, 5.964, 20.082], [1.12, 8.127, 19.319], [10.178, 5.446, 24.254], [7.481, 5.269, 18.602], [2.264, 3.697, 23.151], [4.929, 8.944, 24.249], [6.395, 1.948, 22.863], [1.15, 8.946, 22.867], [3.709, 2.956, 17.186], [4.133, 9.024, 12.287], [6.075, 3.693, 24.681], [7.746, 7.065, 20.974], [8.923, 1.951, 22.669], [4.926, 5.444, 24.257], [2.261, 0.198, 23.149], [3.674, 1.954, 22.67], [8.796, 5.466, 20.161], [7.516, 7.195, 23.15], [3.263, 2.082, 20.31], [1.145, 5.445, 22.86], [0.054, 9.58, 20.069], [3.666, 3.891, 19.026], [2.485, 7.473, 20.946], [7.197, 4.793, 16.605], [8.882, 3.703, 24.627], [3.677, 8.943, 22.664], [1.144, 1.946, 22.86], [1.491, 2.016, 19.409], [2.932, 0.166, 21.006], [9.035, 2.473, 19.618], [0.366, 8.225, 17.437], [0.034, 2.715, 18.416], [7.748, 0.034, 21.093], [10.176, 8.945, 24.256], [5.772, 4.342, 19.45], [0.826, 7.194, 24.677], [0.82, 0.198, 24.678], [4.926, 1.946, 24.256], [2.384, 3.759, 21.116], [0.824, 3.694, 24.677], [5.407, 2.503, 20.271], [3.633, 7.197, 24.619], [3.888, 9.032, 20.606], [10.175, 1.946, 24.254], [2.996, 5.492, 20.316], [5.585, 9.572, 19.763], [7.417, 1.856, 20.432], [6.4, 8.944, 22.857], [8.923, 5.448, 22.668], [1.169, 5.564, 16.946], [5.77, 6.295, 16.541], [8.355, 8.086, 13.865], [5.779, 9.665, 17.301], [8.65, -0.202, 13.683], [9.983, 1.33, 17.028], [6.574, 9.918, 18.59], [3.955, 1.374, 15.839], [1.153, 7.298, 15.372], [6.134, 10.322, 13.395], [10.065, 7.058, 20.068], [4.336, 6.481, 16.05], [5.909, 1.782, 14.335], [6.944, 0.894, 18.676], [1.684, 3.23, 16.764], [3.847, 7.868, 16.343], [8.343, 5.948, 15.253], [4.352, 6.162, 14.489], [2.0, 9.68, 16.197], [6.666, 6.335, 13.44], [1.214, 1.162, 15.32], [8.135, 6.622, 13.891], [0.794, 8.634, 15.989], [8.577, 3.369, 16.421]]}, "notes_on_the_results": {"known_limit": "The melt's height was fixed by an assumed volume for each oxide, mostly near its crystal's, so the added thickness largely repeats that input, and says little about which volumes suit a glass. Also, the blank's own HfO₂ opens about two Si–O–Si bridges a cell, and leaves about four more oxygens on one Si, so a gain in bridges against the blank needn't mean that a layer makes any. "}, "run_times": ["melt and quench of 2 cells with the learned potential PET-MAD, 64 runs (168 atoms): 2,067 to 4,628 s each on 4 vCPUs (AMD EPYC, Intel Xeon).", "r²SCAN relaxation, 128 runs (168 atoms): 126 to 1,154 s each on 16 vCPUs (AMD EPYC, Intel Xeon).", "HSE06 single point, 4 runs (168 atoms): 426 to 1,003 s each on 16 vCPUs (AMD EPYC, Intel Xeon)."]}